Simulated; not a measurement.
{"formula": "CoTa2O6", "space_group": "P4_2/mnm", "property": "the electronic and static permittivities, Born charges and optical vibrations at Γ", "method": {"name": "the dielectric response, starting from the crystal as relaxed in HSE06+D3", "program": "our DFT code", "as_run": ["Our DFT code calculated the response to a field and the vibrations at Γ by perturbation theory in HSE06+D3, for the relaxed crystal, in its magnetic order and averaged over that order's domains. The force constants come from a coarser k-mesh than usual, on which soft polar vibrations come out too soft."], "in_general": "Perturbation theory gives the electronic permittivity and, except in most magnets, the Born charges. Where it can't take the ground state's functional, another stands in. Harmonic vibrations give the ions' part. Against measurements, r²SCAN's electronic permittivity was typically 5% off (HSE06's 2%), at worst 31% high or 66% low, and the top frequency 3%. Across 120 crystals, r²SCAN's static permittivity was typically 4% off below 20, and 21% above. Our DFT code gives the electrons' response and force constants. A repeat uses VASP. Our own scripts take slopes where runs give only forces or Berry phases, impose symmetry and sum rules, find the modes, and apply Gonze and Lee's formulas."}, "notes": ["Our DFT code calculated the response to a field and the vibrations at Γ by perturbation theory in HSE06+D3, for the relaxed crystal, in its magnetic order and averaged over that order's domains. The force constants come from a coarser k-mesh than usual, on which soft polar vibrations come out too soft."], "caution": "Some of these results are doubtful; see the notes after them.", "structure": {"cell": {"a": 4.719, "c": 9.101}, "sites": [["Co", "2a", 0, 0, 0], ["Ta", "4e", 0, 0, 0.331], ["O", "4f", 0.311, 0.311, 0], ["O", "8j", 0.2956, 0.2956, 0.3237]], "relaxed_in": "HSE06+D3", "starting_structure": "a measured one from the Crystallography Open Database"}, "values": {"electronic_permittivity": null, "static_permittivity": null, "refractive_index": null, "birefringence": null, "lowest_optical_vibration_at_Γ_in_cm⁻¹": null, "highest_vibration_at_Γ_without_the_longitudinal_shift_in_cm⁻¹": null, "highest_vibration_at_Γ_with_the_longitudinal_shift_in_cm⁻¹": null}, "notes_on_the_results": {"notes": ["This tool's values are printed only as calculated, and are too unsure to count as results. The response to a field didn't converge with the k-points of our usual mesh, and a run on a finer one gave no result.", "Electronic permittivity ε∞, with the ions held: 4.64 in the plane of a and b and 5.03 along c, with a mean of 4.77. Well below the gap and above the vibrations, the mean gives a refractive index of 2.184, and the birefringence is 0.089, with the higher index for a field along c.", "Born charges in e, as means over directions: Co +2.34 (principal values +1.95, +2.25 and +2.81), Ta +7.24 (principal values +6.17, +7.77 and +7.77), O1 −2.67 (principal values −3.87, −2.90 and −1.25), O2 −2.87 (principal values −5.16, −2.14 and −1.30).", "Static permittivity, with the ions free and the cell held: 28.4 in the plane of a and b and 27.8 along c, with a mean of 28.2. Of the 23.5 that the ions add to the mean, 12.4 comes from the vibration at 223 cm⁻¹ (kinetic energy 79% O, 11% Co and 10% Ta) and 7.02 from that at 300 cm⁻¹ (78% O, 11% Co and 10% Ta). The lowest vibration that adds 0.1 or more is at 130 cm⁻¹ (59% Co and 35% Ta), and adds 0.15. The polar vibrations' mean frequency, weighted by what each adds and taken over inverse squares, is 253 cm⁻¹.", "Optical vibrations at Γ, without the longitudinal shift, run from 38 to 917 cm⁻¹, and number 51. The lowest one's kinetic energy is 99% Ta, and the highest one's 99% O. With the field that a long polar wave brings, the polar vibrations reach 903 cm⁻¹ at most, so the highest frequency is still the 917 of one that isn't polar."], "on_the_method": {"caveats": ["This tool's values are printed only as calculated, and are too unsure to count as results.", "D3's coefficients change steeply with this crystal's size, which may have given it a false cell, energy, modulus or magnetic order."]}}, "run_times": {"this_calculation": ["Our DFT code, HSE06+D3 DFPT Γ-point phonons with their ground state (36 atoms, 8 k-points, spin-polarised): 2.4 h on 32 vCPUs (AMD EPYC).", "Our DFT code, HSE06 single point (36 atoms, 12 k-points, spin-polarised): 96 s on 16 vCPUs (Intel Xeon).", "Our DFT code, HSE06 DFPT permittivity and Born charges with their ground state (36 atoms, 12 k-points, spin-polarised): 68 min on 32 vCPUs (AMD EPYC).", "Our DFT code, HSE06 DFPT permittivity and Born charges with their ground state, unfinished (36 atoms, 54 k-points, spin-polarised): 10 h on 32 vCPUs (AMD EPYC).", "Together these used 434 vCPU-hours."]}}